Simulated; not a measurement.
{"formula": "LiUTiS4", "space_group": "Imma", "property": "electric field gradients and quadrupole couplings", "method": {"name": "r²SCAN", "program": "dft", "known_error": "In our tests on 74 crystals, none a known magnet or with a U, 83 quadrupole couplings lay typically 10% from the measured ones, but small ones can be far off, and in four salts with nearly degenerate d orbitals Fe's Mössbauer splittings were mostly 1.6 to 3 times too large."}, "notes": ["The gradients are for atoms at rest. Vzz is the tensor's principal value of largest size. A coupling is the size of eQVzz/h, for the isotope's tabulated quadrupole moment Q (Stone, IAEA, INDC(NDS)-0833, 2021). A site's number counts its element's sites in the structure's order.", "Spin–orbit coupling is left out, which can move the gradients at and beside U. In our tests it moved some heavy elements' by next to nothing, and Bi's in Bi₂Se₃ by over half.", "The gradients are those of the magnetic state, whose order, uneven filling of the orbitals or slight distortion can give a site a gradient or an asymmetry that the structure's symmetry forbids. Where it makes a site's atoms differ, the largest is given. An NQR line leaves out the hyperfine field of that order, which would split it.", "The remaining notes are on the crystal's structure and ground state.", "A partly filled 5f shell has several states in r²SCAN, and a calculation can end in one that is up to 0.1 eV per atom above the lowest, with another gap and another ranking of the magnetic orders.", "The ground state's moments on uranium are the spins alone, without the orbital moments that spin–orbit coupling brings. The real moments on uranium, and their order, may be quite different, or they may vanish.", "r²SCAN puts the filled 5f levels of uranium too high and the empty ones too low, which can close a gap, and then makes its magnetic order unreliable.", "Without a U, r²SCAN can turn an insulating sulfide or selenide with moments into a metal, as r²SCAN did GaV₄S₈ in our tests, though most such metals had no gap in HSE06 either.", "r²SCAN can give a metal moments that are too large, or that the real one lacks, and can choose the wrong order."], "caution": "Some of these results are doubtful; see the notes after them.", "values": {"sites": {"Li": {"Vzz_1e21_V_per_m2": -0.04}, "U": {"Vzz_1e21_V_per_m2": null}, "Ti": {"Vzz_1e21_V_per_m2": -3.68, "asymmetry": 0.22, "Vzz_axis": "at 26° to its shortest bond (to S)", "isotope": "49Ti", "quadrupole_coupling_size_MHz": 22.0, "highest_NQR_line_MHz": 4.69}, "S1": {"Vzz_1e21_V_per_m2": -2.82, "asymmetry": 0.11, "isotope": "33S", "quadrupole_coupling_size_MHz": 4.73, "highest_NQR_line_MHz": 2.37}, "S2": {"Vzz_1e21_V_per_m2": 2.95, "asymmetry": 0.18, "isotope": "33S", "quadrupole_coupling_size_MHz": 4.95, "highest_NQR_line_MHz": 2.49}}}, "structure": {"cell": {"a": 7.261, "b": 8.034, "c": 10.516}, "sites": [["Li", "4e", 0, 0.25, 0.6392], ["U", "4a", 0, 0, 0], ["Ti", "4c", 0.25, 0.25, 0.25], ["S", "8h", 0, 0.0352, 0.2543], ["S", "8i", 0.2467, 0.25, 0.0119]], "relaxed_in": "r²SCAN", "starting_structure": "a calculated one from the Alexandria database"}, "ground_state": {"method": "r²SCAN", "program": "dft", "energy_above_hull_meV_per_atom": 35, "magnetic_order": "ferromagnetic"}, "notes_on_the_results": {"notes": ["In 10²¹ V/m², Vzz comes out as −17.4 (asymmetry 0.23) at U. That isn't given as a value, since the f shell may be partly filled, and this calculation can't be relied on for which of its orbitals are filled.", "At Li, S1 and S2, a coarser mesh of k-points may change the gradient by up to a quarter, or by 0.04 × 10²¹ V/m² where it is small.", "At Li the asymmetry comes out as 0.26, and 7Li's coupling and highest NQR line as 0.034 and 0.017 MHz. Only Vzz is given as a value, and it shows only that the gradient is near zero, since in a metal so small a one may be mostly the k-mesh's noise."]}, "run_times": {"this_property": ["r²SCAN single point with electric field gradients, 2 runs (14 atoms, spin-polarised): 29 s (288 k-points) and 84 s (576 k-points) on 16 vCPUs (Intel Xeon)."]}}